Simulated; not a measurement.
{"formula": "CuTh2(PO4)3", "space_group": "C2/c", "property": "surface energy and band edges", "of": {"face": "(1 0 0)", "termination": "half a plane of O, with P at 1.44 Å beneath it as cut"}, "method": {"name": "r²SCAN on a slab, with HSE06 for the band edges that are marked so", "program": "dft", "known_error": "In our tests on ten faces, ionisation energies were on average 0.4 eV off in HSE06 and 0.8 in r²SCAN, and up to 1.1 and 1.7 too low (MgO), and seven faces' affinities 0.3 and 0.4 eV off on average, and up to 0.9 and 1.2; the surface energy is untested."}, "notes": ["The band edges are the crystal's own, and leave out the face's states in the gap.", "The cut leaves half of one plane on each side, and a face that ends in a whole plane can have very different values.", "The cut breaks 4.2 P–O (1.52 Å) and 4.2 Th–O (2.28 Å) bonds per nm², for the two new faces together.", "The slab is bare and stoichiometric. A learned potential (PET-OMat) chose its cut and starting positions, from which r²SCAN relaxed it, with its middle held. A reconstruction may have been missed.", "The values leave out spin–orbit coupling.", "The remaining notes are on the crystal's structure and ground state.", "r²SCAN puts Cu's and Ag's filled d levels too high, so such a compound's gap is typically 0.8 to 1.5 eV too narrow, and can close."], "caution": "Some of these results are doubtful; see the notes after them.", "structure": {"cell": {"a": 22.249, "b": 6.758, "c": 7.059, "beta": 109.77}, "sites": [["Cu", "4a", 0, 0, 0], ["Th", "8f", 0.1398, 0.3535, 0.1239], ["P", "4e", 0, 0.3571, 0.25], ["P", "8f", 0.1813, 0.182, 0.6685], ["O", "8f", 0.0351, 0.2219, 0.1424], ["O", "8f", 0.0523, 0.4837, 0.3923], ["O", "8f", 0.1451, 0.0128, 0.1123], ["O", "8f", 0.1522, 0.3144, 0.7971], ["O", "8f", 0.1718, 0.3123, 0.4807], ["O", "8f", 0.2484, 0.3544, 0.2168]], "relaxed_in": "r²SCAN", "starting_structure": "a measured one from the Crystallography Open Database", "slab": {"atoms": 72, "thickness_A": 20.9, "surface_cell": {"a": 6.76, "b": 7.06, "gamma": 90.0}}}, "values": {"surface_energy_J_per_m2": 1.06, "ionisation_energy_eV": 5.68, "electron_affinity_eV": 2.32, "ionisation_energy_hse06_eV": 6.59, "electron_affinity_hse06_eV": 1.7, "gap_at_face_eV": 2.09, "filled_surface_states_above_valence_top_eV": 0.47, "empty_surface_states_below_conduction_bottom_eV": 0.8, "tensile_surface_stress_averaged_over_directions_N_per_m": 3.3, "outer_atoms_move_out_from_slab_middle_A": {"O": -0.84}}, "ground_state": {"method": "r²SCAN", "program": "dft", "energy_above_hull_meV_per_atom": 0, "magnetic_order": "none"}, "notes_on_the_results": {"notes": ["Relaxing forms new P–O bonds of 1.53 Å in place of severed ones.", "It moves O atoms by up to 2.4 Å, so the values are of a face that has rearranged, and may no longer end as it was cut.", "The face's states suggest that broken P–O bonds are left dangling, and a face that rebonds can have a far lower energy and other band edges."]}, "run_times": {"this_property": ["The learned potential PET-OMat, first guess at the structure, which DFT may not use (36 atoms): 15 s on 4 vCPUs (AMD EPYC).", "The learned potential PET-OMat, screening and relaxations of candidate slabs, 6 runs: from 2.5 min (at most 128 atoms, 1 face) to 20 min (at most 128 atoms, 13 faces) on 16 vCPUs, summing to 43 min.", "r²SCAN single point, 14 runs: from 16 s (36 atoms, 30 k-points) to 16 min (180 atoms, 30 k-points, cell with vacuum) on 16 vCPUs (Intel Xeon), summing to 60 min.", "r²SCAN single point, 6 runs (36 atoms): from 27 s (3×3×3 k-mesh) to 54 s (24 k-points) on 4 vCPUs (Intel Xeon), summing to 4.2 min.", "r²SCAN relaxation in a fixed cell, 2 runs (9 k-points, cell with vacuum): 46 s (36 atoms, 9 steps) and 2.4 min (72 atoms, 12 steps) on 16 vCPUs (Intel Xeon).", "r²SCAN single point with band energies (72 atoms, 9 k-points, bands at 16 k-points, cell with vacuum): 72 s on 16 vCPUs (Intel Xeon).", "r²SCAN single point with band energies (36 atoms, 15 k-points, bands at 1 k-point): 20 s on 4 vCPUs (Intel Xeon).", "HSE06 single point with band energies (36 atoms, 15 k-points, bands at 1 k-point): 32 s on 16 vCPUs (Intel Xeon).", "HSE06 single point (36 atoms, 4 k-points, cell with vacuum): 40 s on 16 vCPUs (Intel Xeon).", "Together these used 29 vCPU-hours.", "These runs were for 5 cuts of its faces together."]}}